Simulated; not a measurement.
{"formula": "Sr2SmSbO6", "space_group": "P2_1/c", "property": "infrared spectrum", "method": {"name": "r²SCAN, from the harmonic vibrations at Γ and the Born charges", "program": "our DFT code", "known_error": "In our tests of r²SCAN on 200 measured infrared and Raman lines of 41 crystals, half of the frequencies were within 1.6% and nine in ten within 7%, soft ones worst, but no intensity was compared with a measurement; none of those tests used our PAW files with 4f in the core."}, "notes": ["By symmetry, the optical modes are 12Ag + 12Bg, seen in Raman spectra alone; and 17Au + 16Bu, seen in infrared spectra alone.", "Only a few kinds of bond are examined in naming a mode's motion, so it may also stretch others.", "The lines are at their harmonic, transverse frequencies. Stability away from Γ wasn't calculated. Intensities are areas, averaged over directions and for a mole of the formula as it's written. A relative one has the largest as 100, and is null where symmetry forbids the line. Brackets give the direction of the field that is absorbed. Only the main shares of the kinetic energy are given.", "The values leave out spin–orbit coupling.", "The remaining notes are on the crystal's structure and ground state.", "Sm is calculated as trivalent, with its 4f electrons held in the core, so their moment and levels are left out. Its PAW file is pslibrary's, regenerated with an added f projector that was set by agreement with VASP.", "Sm's empty 4f level may really lie below the conduction band, and narrow the gap.", "The gap in r²SCAN is usually too narrow, unless a real 4f level lies inside it.", "The ground state's values with spin–orbit coupling are our DFT code's without it, plus the changes that VASP finds in r²SCAN, since our DFT code can't add it with our PAW files that hold 4f electrons in the core."], "caution": "Some of these results are doubtful; see the notes after them.", "structure": {"cell": {"a": 5.859, "b": 5.948, "c": 10.159, "beta": 124.89}, "sites": [["Sr", "4e", 0.2602, 0.0388, 0.7503], ["Sm", "2a", 0, 0, 0], ["Sb", "2d", 0.5, 0, 0.5], ["O", "4e", 0.1845, 0.0268, 0.2691], ["O", "4e", 0.2714, 0.6933, 0.0429], ["O", "4e", 0.3582, 0.2276, 0.0473]], "relaxed_in": "r²SCAN", "starting_structure": "a calculated one from the Materials Project"}, "values": {"infrared_active_lines": 33, "strongest_line_cm-1": 353, "its_intensity_km_per_mol": 979, "total_intensity_km_per_mol": 7870, "highest_polar_longitudinal_frequency_cm-1": 701, "lines": [{"frequency_cm-1": 85, "symmetry": "Au (∥ b)", "relative_intensity": 0, "raman_active": false, "kinetic_energy": "Sr 38%, Sm 36%"}, {"frequency_cm-1": 90, "symmetry": "Bu (⊥ b)", "relative_intensity": 1, "raman_active": false, "kinetic_energy": "Sm 52%, Sr 36%"}, {"frequency_cm-1": 100, "symmetry": "Au (∥ b)", "relative_intensity": 3, "raman_active": false, "kinetic_energy": "Sr 72%, Sm 16%"}, {"frequency_cm-1": 105, "symmetry": "Ag", "relative_intensity": null, "raman_active": true, "kinetic_energy": "Sr 84%, O 16%"}, {"frequency_cm-1": 109, "symmetry": "Bu (⊥ b)", "relative_intensity": 12, "raman_active": false, "kinetic_energy": "Sr 40%, Sb 33%, O 26%"}, {"frequency_cm-1": 112, "symmetry": "Ag", "relative_intensity": null, "raman_active": true, "kinetic_energy": "Sr 58%, O 42%"}, {"frequency_cm-1": 114, "symmetry": "Bg", "relative_intensity": null, "raman_active": true, "kinetic_energy": "Sr 91%"}, {"frequency_cm-1": 121, "symmetry": "Au (∥ b)", "relative_intensity": 3, "raman_active": false, "kinetic_energy": "Sr 55%, Sb 23%"}, {"frequency_cm-1": 123, "symmetry": "Ag", "relative_intensity": null, "raman_active": true, "kinetic_energy": "Sr 91%"}, {"frequency_cm-1": 127, "symmetry": "Au (∥ b)", "relative_intensity": 0, "raman_active": false, "kinetic_energy": "Sm 71%, Sb 22%"}, {"frequency_cm-1": 131, "symmetry": "Bu (⊥ b)", "relative_intensity": 16, "raman_active": false, "kinetic_energy": "Sr 58%, Sm 19%"}, {"frequency_cm-1": 140, "symmetry": "Bg", "relative_intensity": null, "raman_active": true, "kinetic_energy": "Sr 92%"}, {"frequency_cm-1": 145, "symmetry": "Bg", "relative_intensity": null, "raman_active": true, "kinetic_energy": "Sr 61%, O 39%"}, {"frequency_cm-1": 146, "symmetry": "Bu (⊥ b)", "relative_intensity": 15, "raman_active": false, "kinetic_energy": "Sr 61%, Sm 17%"}, {"frequency_cm-1": 146, "symmetry": "Au (∥ b)", "relative_intensity": 15, "raman_active": false, "kinetic_energy": "Sr 62%, Sm 15%"}, {"frequency_cm-1": 153, "symmetry": "Bg", "relative_intensity": null, "raman_active": true, "kinetic_energy": "O 59%, Sr 41%", "motion": "turns SbO₆ groups"}, {"frequency_cm-1": 169, "symmetry": "Bg", "relative_intensity": null, "raman_active": true, "kinetic_energy": "O 99%", "motion": "turns SbO₆ groups"}, {"frequency_cm-1": 175, "symmetry": "Ag", "relative_intensity": null, "raman_active": true, "kinetic_energy": "Sr 54%, O 46%"}, {"frequency_cm-1": 176, "symmetry": "Au (∥ b)", "relative_intensity": 19, "raman_active": false, "kinetic_energy": "Sb 34%, Sm 32%, O 31%", "motion": "shifts SbO₆ groups"}, {"frequency_cm-1": 186, "symmetry": "Bu (⊥ b)", "relative_intensity": 43, "raman_active": false, "kinetic_energy": "Sm 56%, O 28%"}, {"frequency_cm-1": 186, "symmetry": "Bu (⊥ b)", "relative_intensity": 47, "raman_active": false, "kinetic_energy": "Sm 54%, O 26%, Sb 19%"}, {"frequency_cm-1": 196, "symmetry": "Au (∥ b)", "relative_intensity": 28, "raman_active": false, "kinetic_energy": "Sm 43%, O 28%, Sb 28%"}, {"frequency_cm-1": 202, "symmetry": "Bu (⊥ b)", "relative_intensity": 10, "raman_active": false, "kinetic_energy": "Sm 30%, O 30%, Sr 25%"}, {"frequency_cm-1": 207, "symmetry": "Au (∥ b)", "relative_intensity": 0, "raman_active": false, "kinetic_energy": "O 43%, Sm 29%, Sr 22%"}, {"frequency_cm-1": 207, "symmetry": "Ag", "relative_intensity": null, "raman_active": true, "kinetic_energy": "O 91%", "motion": "turns SbO₆ groups"}, {"frequency_cm-1": 247, "symmetry": "Au (∥ b)", "relative_intensity": 1, "raman_active": false, "kinetic_energy": "O 80%", "motion": "bends SbO₆ groups"}, {"frequency_cm-1": 256, "symmetry": "Au (∥ b)", "relative_intensity": 0, "raman_active": false, "kinetic_energy": "O 86%", "motion": "bends SbO₆ groups"}, {"frequency_cm-1": 256, "symmetry": "Bg", "relative_intensity": null, "raman_active": true, "kinetic_energy": "O 89%", "motion": "turns SbO₆ groups"}, {"frequency_cm-1": 257, "symmetry": "Ag", "relative_intensity": null, "raman_active": true, "kinetic_energy": "O 97%", "motion": "turns SbO₆ groups"}, {"frequency_cm-1": 270, "symmetry": "Bu (⊥ b)", "relative_intensity": 4, "raman_active": false, "kinetic_energy": "O 83%", "motion": "bends SbO₆ groups"}, {"frequency_cm-1": 271, "symmetry": "Bu (⊥ b)", "relative_intensity": 4, "raman_active": false, "kinetic_energy": "O 83%", "motion": "bends SbO₆ groups"}, {"frequency_cm-1": 302, "symmetry": "Au (∥ b)", "relative_intensity": 18, "raman_active": false, "kinetic_energy": "O 92%", "motion": "bends SbO₆ groups"}, {"frequency_cm-1": 324, "symmetry": "Bu (⊥ b)", "relative_intensity": 5, "raman_active": false, "kinetic_energy": "O 77%, Sb 19%", "motion": "bends SbO₆ groups"}, {"frequency_cm-1": 329, "symmetry": "Au (∥ b)", "relative_intensity": 76, "raman_active": false, "kinetic_energy": "O 49%, Sb 47%", "motion": "bends SbO₆ groups"}, {"frequency_cm-1": 342, "symmetry": "Ag", "relative_intensity": null, "raman_active": true, "kinetic_energy": "O 99%", "motion": "bends SbO₆ groups"}, {"frequency_cm-1": 344, "symmetry": "Bu (⊥ b)", "relative_intensity": 84, "raman_active": false, "kinetic_energy": "O 65%, Sb 32%", "motion": "bends SbO₆ groups"}, {"frequency_cm-1": 353, "symmetry": "Bu (⊥ b)", "relative_intensity": 100, "raman_active": false, "kinetic_energy": "O 66%, Sb 31%", "motion": "bends SbO₆ groups"}, {"frequency_cm-1": 367, "symmetry": "Bg", "relative_intensity": null, "raman_active": true, "kinetic_energy": "O 98%", "motion": "bends SbO₆ groups"}, {"frequency_cm-1": 373, "symmetry": "Bu (⊥ b)", "relative_intensity": 4, "raman_active": false, "kinetic_energy": "O 68%, Sb 25%", "motion": "bends SbO₆ groups"}, {"frequency_cm-1": 383, "symmetry": "Au (∥ b)", "relative_intensity": 1, "raman_active": false, "kinetic_energy": "O 68%, Sb 26%", "motion": "bends SbO₆ groups"}, {"frequency_cm-1": 394, "symmetry": "Bg", "relative_intensity": null, "raman_active": true, "kinetic_energy": "O 99%", "motion": "bends SbO₆ groups"}, {"frequency_cm-1": 402, "symmetry": "Ag", "relative_intensity": null, "raman_active": true, "kinetic_energy": "O 100%", "motion": "bends SbO₆ groups"}, {"frequency_cm-1": 405, "symmetry": "Ag", "relative_intensity": null, "raman_active": true, "kinetic_energy": "O 100%", "motion": "bends SbO₆ groups"}, {"frequency_cm-1": 434, "symmetry": "Bg", "relative_intensity": null, "raman_active": true, "kinetic_energy": "O 100%", "motion": "bends SbO₆ groups"}, {"frequency_cm-1": 451, "symmetry": "Au (∥ b)", "relative_intensity": 2, "raman_active": false, "kinetic_energy": "O 79%, Sb 16%", "motion": "bends SbO₆ groups"}, {"frequency_cm-1": 556, "symmetry": "Ag", "relative_intensity": null, "raman_active": true, "kinetic_energy": "O 100%", "motion": "stretches Sb–O antisymmetrically"}, {"frequency_cm-1": 561, "symmetry": "Bg", "relative_intensity": null, "raman_active": true, "kinetic_energy": "O 100%", "motion": "stretches Sb–O antisymmetrically"}, {"frequency_cm-1": 563, "symmetry": "Ag", "relative_intensity": null, "raman_active": true, "kinetic_energy": "O 100%", "motion": "stretches Sb–O antisymmetrically"}, {"frequency_cm-1": 579, "symmetry": "Bu (⊥ b)", "relative_intensity": 19, "raman_active": false, "kinetic_energy": "O 95%", "motion": "stretches Sb–O antisymmetrically"}, {"frequency_cm-1": 581, "symmetry": "Au (∥ b)", "relative_intensity": 35, "raman_active": false, "kinetic_energy": "O 93%", "motion": "stretches Sb–O antisymmetrically"}, {"frequency_cm-1": 585, "symmetry": "Au (∥ b)", "relative_intensity": 47, "raman_active": false, "kinetic_energy": "O 94%", "motion": "stretches Sb–O antisymmetrically"}, {"frequency_cm-1": 591, "symmetry": "Bu (⊥ b)", "relative_intensity": 87, "raman_active": false, "kinetic_energy": "O 94%", "motion": "stretches Sb–O antisymmetrically"}, {"frequency_cm-1": 597, "symmetry": "Au (∥ b)", "relative_intensity": 21, "raman_active": false, "kinetic_energy": "O 94%", "motion": "stretches Sb–O antisymmetrically"}, {"frequency_cm-1": 600, "symmetry": "Bu (⊥ b)", "relative_intensity": 80, "raman_active": false, "kinetic_energy": "O 95%", "motion": "stretches Sb–O antisymmetrically"}, {"frequency_cm-1": 681, "symmetry": "Bg", "relative_intensity": null, "raman_active": true, "kinetic_energy": "O 99%", "motion": "stretches Sb–O antisymmetrically"}, {"frequency_cm-1": 718, "symmetry": "Bg", "relative_intensity": null, "raman_active": true, "kinetic_energy": "O 100%", "motion": "stretches Sb–O symmetrically"}, {"frequency_cm-1": 729, "symmetry": "Ag", "relative_intensity": null, "raman_active": true, "kinetic_energy": "O 100%", "motion": "stretches Sb–O symmetrically"}]}, "ground_state": {"method": "r²SCAN", "program": "our DFT code", "energy_above_hull_meV_per_atom": 0, "magnetic_order_without_4f_moments": "none"}, "notes_on_the_results": {"notes": ["The second strongest line, at 591 cm⁻¹, is 87% as strong as the strongest, so a small error could make them change places.", "The Born charges, as means over directions and each element's atoms, are 2.46 for Sr, 4.23 for Sm, 4.91 for Sb and −2.34 for O. A line's dipole needn't follow from the mean Born charges, since their principal values run from −3.32 to −1.76 for O.", "The remaining notes are on the crystal's structure and ground state.", "Learned potentials relaxed some other structures of this formula and put them higher, and DFT didn't calculate them, so one may still be lower."]}, "run_times": {"this_property": ["Our DFT code, r²SCAN DFPT Γ-point phonons, permittivity and Born charges with their ground state (20 atoms, 36 k-points, 144-point k-mesh for the field's response in a reduced basis): 7.5 min on 16 vCPUs (AMD EPYC)."]}}